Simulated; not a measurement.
{"formula": "BaMgVF6", "space_group": "P-31c", "property": "lattice thermal conductivity", "of": {"temperature_K": 300}, "method": {"name": "the phonons' Boltzmann equation with three-phonon, four-phonon and isotope scattering but none by spins, and wave-like tunnelling between branches, on forces from r²SCAN+U", "program": "The DFT code, phono3py 4.13 and FourPhonon 1.3, with our own scripts for the force constants", "known_error": "In our test of r²SCAN near 300 K on 44 crystals that are bonded in three dimensions, it lay typically 13% above single crystals' measured values and 50% above polycrystals', and one in ten was off by a factor of 2. None of those was a metal or a magnet, or held hydrogen."}, "notes": ["The crystal is taken as perfectly ordered, and any mixing of its elements on one kind of site, as in a solid solution, would usually lower the conductivity, and greatly if their masses differ widely.", "The conductivity is a mean over directions, for the perfect lattice as it is at 0 K, whether or not that survives to this temperature.", "The force constants were fitted to the forces in 78 randomly displaced supercells, with Born charges found by perturbation theory with PBEsol+U, on the crystal as relaxed in that, with a U of 2.4 eV on V.", "The forces are those of the ferromagnetic state that was calculated, at 0 K. Heat that the spins carry is left out, and so is their scattering of phonons. That scattering would lower the lattice's part, above all where the spins are disordered. In our test at 300 K, MnF₂, MnO and MnTe, and NiO and Fe₂O₃ with a U, came out at 0.7 to 1.4 times their measured conductivities, but Cr₂O₃ at 3.4 times.", "The strongest bonds set the cubic forces' share, which says little of a loosely held atom.", "The carriers' medians are weighted by the heat that each mode carries, and that of the free path needn't be the product of the other two. These medians follow whichever modes still carry the heat, so more scattering can raise them.", "Branches are counted from the lowest at each wavevector.", "The phonons' mesh has 405 wavevectors, and a listed mode's share of the heat is that of all its equivalent wavevectors together. The modes nearest Γ also stand for the longer waves that the mesh misses, so their shares, and those of the lowest frequencies, depend on the mesh.", "Tunnelling between branches is in the conductivity, and is left out of the shares of the heat and of the medians.", "The heat capacity and the diffusivity too are the vibrations' alone.", "Wavevectors q are in the reciprocal axes of the conventional cell.", "The remaining notes are on the crystal's structure and ground state.", "In our tests on five chlorides and bromides, the gap in r²SCAN with a U was up to 1.5 eV too narrow. We have tested no fluoride, whose gap may be several eV too narrow.", "r²SCAN+U can choose the wrong magnetic order, or give one to a crystal that really has none."], "caution": "Some of these results are doubtful; see the notes after them.", "values": {"conductivity_W_per_m_K": 2.0, "conductivity_by_axis_W_per_m_K": {"a": 2.1, "b": 2.1, "c": 1.7}, "isotopically_pure_conductivity_W_per_m_K": 2.0, "conductivity_in_100_nm_grains_W_per_m_K": 1.7, "conductivity_by_axis_within_one_100_nm_grain_W_per_m_K": {"a": 1.8, "b": 1.8, "c": 1.5}, "frequency_below_which_heat_is_carried_in_100_nm_grains_cm-1": {"50%": 49, "90%": 177}, "percent_of_heat_by_the_lowest_three_branches_in_100_nm_grains": 57, "lattice_thermal_diffusivity_mm2_per_s": 0.86, "isochoric_heat_capacity_MJ_per_m3_K": 2.28, "heat_carriers": {"median_free_path_nm": 8.7, "median_speed_km_per_s": 2.5, "median_lifetime_ps": 3.3, "percent_of_heat_capacity_that_carries_half_the_heat": 1.3}, "frequency_below_which_heat_is_carried_cm-1": {"50%": 45, "90%": 169}, "percent_of_heat_by_frequency_cm-1": {"0 to 50": 58, "50 to 100": 22, "100 to 150": 5, "150 to 200": 9, "200 to 250": 1, "250 to 300": 1, "over 300": 4}, "percent_of_heat_by_branch": {"1": 22, "2": 27, "3": 14, "4": 7, "5": 5, "6": 2, "7 to 54": 24}, "modes_that_carry_the_most_heat": [{"branch": 1, "at": "q = (1/9, 0, 1/5)", "equivalent_wavevectors": 12, "frequency_cm-1": 22, "speed_km_per_s": 2.5, "lifetime_ps": 27, "percent_of_heat": 7.4}, {"branch": 2, "at": "q = (1/9, 0, 1/5)", "equivalent_wavevectors": 12, "frequency_cm-1": 24, "speed_km_per_s": 3.1, "lifetime_ps": 14, "percent_of_heat": 5.6}, {"branch": 2, "at": "q = (1/9, 0, 0)", "equivalent_wavevectors": 6, "frequency_cm-1": 25, "speed_km_per_s": 3.1, "lifetime_ps": 18, "percent_of_heat": 4.5}, {"branch": 3, "at": "q = (1/9, 0, 0)", "equivalent_wavevectors": 6, "frequency_cm-1": 39, "speed_km_per_s": 4.7, "lifetime_ps": 5.2, "percent_of_heat": 3.5}, {"branch": 2, "at": "q = (1/9, 0, 2/5)", "equivalent_wavevectors": 12, "frequency_cm-1": 40, "speed_km_per_s": 3.4, "lifetime_ps": 7.3, "percent_of_heat": 2.8}, {"branch": 3, "at": "q = (1/9, 0, 1/5)", "equivalent_wavevectors": 12, "frequency_cm-1": 49, "speed_km_per_s": 4.3, "lifetime_ps": 2.7, "percent_of_heat": 2.6}, {"branch": 2, "at": "q = (2/9, 0, 1/5)", "equivalent_wavevectors": 12, "frequency_cm-1": 46, "speed_km_per_s": 3.2, "lifetime_ps": 6.8, "percent_of_heat": 2.3}, {"branch": 3, "at": "q = (0, 0, 1/5)", "equivalent_wavevectors": 2, "frequency_cm-1": 27, "speed_km_per_s": 4.4, "lifetime_ps": 13, "percent_of_heat": 1.9}], "heat_capacity_weighted_anharmonic_linewidth_percent_of_frequency": 4.0, "cubic_forces_at_classical_thermal_displacements_percent_of_harmonic": 22, "four_phonon_percent_of_heat_carrying_phonons_scattering": 11, "tunnelling_percent_of_conductivity": 19}, "structure": {"cell": {"a": 5.41, "c": 11.091}, "sites": [["Ba", "2b", 0, 0, 0], ["Mg", "2c", "1/3", "2/3", 0.25], ["V", "2d", "2/3", "1/3", 0.25], ["F", "12i", 0.0132, 0.3782, 0.1498]], "relaxed_in": "r²SCAN+U (U = 1 eV on V)", "starting_structure": "a calculated one from the Alexandria database"}, "ground_state": {"method": "r²SCAN+U", "program": "dft", "energy_above_hull_meV_per_atom": 30, "magnetic_order": "ferromagnetic", "kind_of_order_is_decided_in_this_method": false}, "notes_on_the_results": {"notes": ["The conductivity would be 12% higher without four-phonon scattering, and 2% lower in the relaxation-time approximation.", "Our own correction for the longest sound waves, which phono3py's mesh samples poorly, gives 9% of the conductivity.", "The grains' walls are taken to scatter every phonon. The conductivity in grains includes 0.37 W/(m K) of tunnelling, which was calculated again with the walls' scattering added to the modes' widths. The values by axis within one grain include tunnelling.", "Tunnelling isn't calculated again for the mean values without four-phonon scattering and with one isotope of each element, but is held at 0.37 W/(m K).", "By the fitted force constants, the lowest optical mode at Γ is 76 cm⁻¹, moving the atoms mostly perpendicular to c, with 62% of its kinetic energy on F, 27% on V and 11% on Mg; and the lowest mode of the waves that double the cell, at M, is 4 cm⁻¹, moving the atoms mostly perpendicular to c, with 44% of its kinetic energy on Ba and 42% on F. Under 40 cm⁻¹ the fit can be off by tens of cm⁻¹, and can hide a weak instability. A mode can be low because its atoms are heavy, so these shares needn't show which atom is held most loosely.", "In its harmonic spectrum, by frozen waves, a mode at Γ or on the zone's boundary is too soft, beside the calculation's noise, to be sure of its frequency or that it's real.", "The remaining notes are on the crystal's structure and ground state.", "The magnetic order is undecided, since the lowest states are too close to rank with confidence.", "The gap depends on the order: in r²SCAN+U and on the same k-points, another state, with opposed spins and no net moment, has a gap that is 0.10 eV wider."]}, "run_times": {"this_property": ["Drawing of randomly displaced supercells: 2 s on 4 vCPUs (AMD EPYC).", "r²SCAN+U single point, 82 runs (spin-polarised): from 11 s (54 atoms, 3 k-points) to 50 s (90 atoms, 2×2×2 k-mesh) on 16 vCPUs, summing to 29 min.", "PBEsol+U single point, 2 runs (18 atoms, spin-polarised): 10 s (48 k-points) and 23 s (196 k-points) on 4 vCPUs (AMD EPYC).", "PBEsol+U relaxation (18 atoms, 48 k-points, spin-polarised, 5 steps): 13 s on 16 vCPUs (AMD EPYC).", "PBEsol+U single point with band energies, 2 runs (18 atoms, 196 k-points, spin-polarised): 12 s (bands at 15 k-points) and 14 s (bands at 36 k-points) on 16 vCPUs (AMD EPYC).", "PBEsol+U DFPT permittivity and Born charges with their ground state (18 atoms, 75 k-points, further k-points of its own for the field's response, spin-polarised): 35 s on 16 vCPUs (AMD EPYC).", "phono3py and FourPhonon, phonon Boltzmann transport with three-phonon scattering and randomly sampled four-phonon processes, after a fit of force constants to given forces (18 atoms, 405 three-phonon q-points): 3.7 min on 16 vCPUs (AMD EPYC).", "Together these used 9.1 vCPU-hours."]}}